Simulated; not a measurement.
{"formula": "C10H6CuN4NiS4", "space_group": "P4_2/mmc", "property": "effective masses", "method": {"name": "r²SCAN+rVV10 without spin–orbit coupling or phonons, as the bare bands' conductivity masses, averaged over each edge's carriers at 300 K", "program": "The DFT code and BoltzTraP2 26.3.1", "known_error": "We have no test on magnets or on bands as narrow as its electrons', whose masses depend strongly on the functional, and whose real carriers often hop as small polarons."}, "notes": ["A carrier's mass is the harmonic mean over directions.", "The distance to the next band is the least at one k-point, among the states within 0.1 eV of the edge.", "The moments are held in their order, which a real crystal may have lost at 300 K. Another order, even of nearly the same energy, can halve or double a heavy mass.", "The remaining notes are on the crystal's structure and ground state.", "r²SCAN+rVV10 can choose the wrong magnetic order, or give one to a crystal that really has none."], "caution": "Some of these results are doubtful; see the notes after them.", "values": {"electron_mass_mₑ": 20, "electron_density_of_states_mass_mₑ": 6.5, "effective_density_of_conduction_states_at_300_K_per_cm3": 4.2e+20, "distance_to_the_next_conduction_band_of_its_spin_eV": 0.0, "hole_mass_mₑ": 1.3, "hole_masses_by_direction_mₑ": {"in the ab plane": 2.4, "along c": 0.66}, "hole_density_of_states_mass_mₑ": 1.4, "effective_density_of_valence_states_at_300_K_per_cm3": 4.2e+19, "distance_to_the_next_valence_band_of_its_spin_eV": 0.11}, "structure": {"cell": {"a": 6.777, "c": 16.115}, "sites": [["Cu", "2e", 0, 0, 0.25], ["Ni", "2c", 0, 0.5, 0], ["C", "4h", 0.5, 0.5, 0.2127], ["C", "8o", 0, 0.3948, 0.1859], ["C", "8o", 0, 0.3986, 0.3291], ["N", "8o", 0, 0.2957, 0.2575], ["H", "4h", 0.5, 0.5, 0.1465], ["H", "8o", 0, 0.3148, 0.3861], ["S", "8o", 0, 0.2725, 0.093]], "relaxed_in": "r²SCAN+rVV10", "starting_structure": "a measured one from the Crystallography Open Database"}, "ground_state": {"method": "r²SCAN+rVV10", "program": "dft", "energy_above_hull_meV_per_atom": 326, "magnetic_order": "antiferromagnetic"}, "notes_on_the_results": {"notes": ["The gap of these bands, 0.11 eV, is well under HSE06's, 1.61, but HSE06 can overstate the gaps of such compounds, so either may be the nearer.", "The magnetic cell is twice as large as the crystal's primitive cell. That folds the bands, so the next band can be the same one, brought from another wavevector.", "The remaining notes are on the crystal's structure and ground state.", "Calculated moments can open a gap as narrow as this crystal's in one that is really a metal, as r²SCAN's do in TaSe₂, though a real gap may also be wider."]}, "run_times": {"this_property": ["r²SCAN+rVV10 single point with band energies, 8 runs (104 atoms, 64 k-points, spin-polarised): from 1.9 min (bands at 9 k-points) to 9.7 min (bands at 160 k-points) on 16 vCPUs (AMD EPYC), summing to 53 min.", "BoltzTraP2, band interpolation and Boltzmann transport (104 atoms, 12 bands, 231 irreducible k-points): 3 s on 4 vCPUs (Intel Xeon).", "Together these used 14 vCPU-hours."]}}